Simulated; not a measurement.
{"formula": "Bi2CdGeO6", "space_group": "Pbcn", "property": "orbital make-up of the electronic states", "method": {"name": "r²SCAN, with Löwdin's projections of the states", "program": "our DFT code", "known_error": "In our tests on 61 crystals, our DFT code and VASP agreed within 0.05 eV on a centre and 1 point on a share nine times in ten, but another choice of orbitals often changes a share by 10 to 60% of itself, and typically moves a centre by 0.1 eV, or by 0.3 for an early metal's d and 0.7 for a metal's p."}, "notes": ["Our DFT code projects the states on free atoms' orbitals, made orthogonal by Löwdin's method, and our own script averages over energy, so counts and shares are approximate.", "A shell's centre is the mean energy of the middle 80% of its filled states, over all its element's atoms, and its marks are the means around their 10% and 90% points. Its count includes its share of the bonds, so a formally empty shell has one too.", "What a shell has below the lowest energy that is counted, as in the 2s bands of N, O and F, is left out, so its count can be short.", "In our tests against measurement (in arXiv:1505.05245 and arXiv:2007.11150), r²SCAN put the d states of Zn and Cd 1.6 to 3.2 eV too high.", "Energies are from the valence-band top, and states are counted down to −12 eV, or −17 for Bi 6s, Cd 4d and Ge 4s. A shell may have gaps between its marks, so its centre is a mean and needn't be a level. Weight in a distant band can pull a mark far out, and the centre too.", "The shares of the highest filled and the lowest empty state are means over any states that are degenerate with them. Those within 0.3 eV can differ, since a flatter band nearby can outweigh that state.", "The rest of the states lies in shells that aren't named, such as most elements' outer s, or in no orbital, as between the atoms. Most metals' empty p shells aren't projected on, so their neighbours' counts and shares take in part of that weight.", "These states are calculated without spin–orbit coupling, which would split Bi 6p.", "The remaining notes are on the crystal's structure and ground state.", "The gap of an oxide of Zn, Cd, In or tetravalent Sn in r²SCAN is often half the real one.", "With spin–orbit coupling a gap in r²SCAN is usually too narrow, so it needn't be nearer the real one than the gap without."], "caution": "The crystal's structure or ground state is in some doubt; see the notes after the results.", "structure": {"cell": {"a": 10.507, "b": 10.136, "c": 5.629}, "sites": [["Bi", "8d", 0.2416, 0.1094, 0.2113], ["Cd", "4c", 0, 0.3887, 0.25], ["Ge", "4c", 0, 0.8481, 0.25], ["O", "8d", 0.0732, 0.2492, 0.5314], ["O", "8d", 0.1227, 0.0529, 0.8699], ["O", "8d", 0.1474, 0.4713, 0.0094]], "relaxed_in": "r²SCAN", "starting_structure": "a calculated one from the Materials Project"}, "values": {"filled_shells": {"Bi 6s": {"electrons_per_atom": 1.7, "centre_eV": -8.2, "lower_mark_eV": -10.0, "upper_mark_eV": -1.0}, "Bi 6p": {"electrons_per_atom": 1.4, "centre_eV": -3.45, "lower_mark_eV": -5.6, "upper_mark_eV": -1.2}, "Cd 4d": {"electrons_per_atom": 9.9, "centre_eV": -6.47, "lower_mark_eV": -6.8, "upper_mark_eV": -4.7}, "Ge 4s": {"electrons_per_atom": 0.5, "centre_eV": -7.04, "lower_mark_eV": -8.8, "upper_mark_eV": -5.0}, "Ge 4p": {"electrons_per_atom": 1.0, "centre_eV": -4.06, "lower_mark_eV": -5.8, "upper_mark_eV": -2.0}, "O 2p": {"electrons_per_atom": 5.1, "centre_eV": -2.5, "lower_mark_eV": -5.9, "upper_mark_eV": -0.7}}, "shares_within_0.3_eV_of_the_valence_band_top_percent": {"O 2p": 77, "Bi 6s": 13, "Bi 6p": 7, "Cd 4d": 1, "the rest": 2}, "shares_within_0.3_eV_of_the_conduction_band_bottom_percent": {"Bi 6p": 57, "O 2p": 10, "Ge 4s": 3, "Ge 4p": 1, "the rest": 28}, "shares_of_the_highest_filled_state_percent": {"O 2p": 75, "Bi 6s": 15, "Bi 6p": 8, "Cd 4d": 1, "the rest": 1}, "shares_of_the_lowest_empty_state_percent": {"Bi 6p": 59, "O 2p": 7, "Ge 4s": 3, "Ge 4p": 1, "the rest": 29}}, "ground_state": {"method": "r²SCAN", "program": "our DFT code", "energy_above_hull_meV_per_atom": 0, "magnetic_order": "none"}, "notes_on_the_results": {"notes": ["The remaining notes are on the crystal's structure and ground state.", "The ground state's band edges weren't searched for again with spin–orbit coupling, so its gap with that may be too wide."]}, "run_times": {"this_property": ["Our DFT code, r²SCAN single point with density of states (40 atoms, 45 k-points, 360-point k-mesh for the density of states): 94 s on 16 vCPUs (AMD EPYC)."]}}